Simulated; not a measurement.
{"material": "amorphous ZnSnO₃", "defect": "interstitial H", "method": "These results are calculated by density functional theory, in the hybrid HSE06 unless a key names another functional. The film is modelled by 6 periodic cells, with no surface, which were chosen from 8 for a low energy and a wide gap. First the learned potential PET-MAD-S 1.6 quenched them from the melt at about 60 K/ps, with springs to keep hot anions from pairing. r²SCAN then aged each by keeping whichever of over 100 local disturbances lowered it, and r²SCAN+rVV10 relaxed it to zero stress. Plain r²SCAN then relaxed its atoms once more. Each site is a random hollow of a cell. The film only relaxes about the defect, and isn't melted or annealed with it, so an impurity that was there during growth may be bonded otherwise. The search can move the defect by a bond or more, and to another place at each charge. Our plane-wave PAW DFT code relaxed each charge at fixed volume and spin, first in r²SCAN (500 eV) from distorted starts and from the neighbouring charges' structures, and then in HSE06 (450 eV) from the best of those, at the k-point (¼, ¼, ¼), with Γ too for the band edges. Spin–orbit coupling and zero-point motion are left out. Charged cells have Kumagai and Oba's correction, and vertical levels that of Gake et al., both in our own code, with the film's dielectric constants from perturbation theory in r²SCAN, at Γ in one to three of its cells.", "known_error": "In our tests, mostly on vacancies, H and main-group guests in oxides and nitrides, a site's thermodynamic level in HSE06 moved by 0.05 eV in VASP at the same structures (root mean square), by 0.2 in a cell four times as large, and by 0.2 with 60% more starts, which moved a mean of six sites by 0.1. Most hardly moved, and a few by 1 eV or more. Those starts moved HSE06's vertical levels by 0.4 eV, and formation energies in both HSE06 and r²SCAN by 0.2, apart from two sites in Si₃N₄. Where we compared them, HSE06's gaps of such cells lay from about 1.5 eV under measured ones (SiO₂ and AlN) to about 1 over (Nb₂O₅), so whether a level near an edge is in a real film's gap isn't settled.", "check_against_measurements": "In HSE06, eleven vertical levels in amorphous oxides were 0.9 eV from measured absorption, photoemission and detrapping energies (root mean square), which misses our bar of 0.6, though an absorption also has the attraction that these leave out. The error in a change was 1.2 eV, against 2.1 for predicting none. HSE06's thermodynamic levels in two silicate glasses failed against redox potentials in melts: under 80% of pairs were in order, and changes were worse than predicting none. A melt compensates each charge and these cells don't, and the errors follow the defect's charge, by about 1 eV for each unit.", "definitions": "A level is the Fermi level at which two relaxed charges are equal in energy, whatever barrier lies between them. A vertical level keeps the atoms of its first charge, and has no attraction between electron and hole. Each method's edges are its own highest filled and lowest empty levels of the same cell with nothing added. They can be tail states, and they and the film's own traps can lie on the miscoordinated atoms that a fast quench leaves. U is the level at which a charge gains an electron less that at which it loses one. It is given only at sites where every carrier is on or beside the defect, so its mean needn't be the difference of the mean levels. A carrier counts as spread if under about half of it lies in a sphere of 15 atoms' volume. So small a cell can't hold a shallow, hydrogen-like state. A state with no unpaired electron is spin-restricted. Each method has its own state of each charge, which is the lowest that it found, except that one with a spread carrier has to be 0.7 eV lower to count, and one with a carrier trapped elsewhere 0.5 eV. Charges that weren't tried can be lower, as the film itself can trap further carriers. A bond is any contact within 0.45 Å of the covalent radii's sum that no third atom bridges at over 80°. Formation energies have the Fermi level at the method's own valence edge, and exchange atoms with H₂ molecules. They leave out what the glass itself gained, where undoing the defect shows a gain. An atom's spin or share is that in its Voronoi cell.", "charges_tried": ["+1", "0", "−1"], "site": "5 of 6", "place_angstrom": [8.28, 4.96, 3.34], "the_host_cells_atoms_by_number_of_bonds_in_r2scan": {"O": {"3": 44, "4": 19}, "Sn": {"5": 6, "6": 15}, "Zn": {"3": 1, "4": 15, "5": 5}}, "structure_before_relaxing_made_from_the_r2scan_host": {"lattice_angstrom": [[10.829, -0.054, -0.116], [-0.051, 10.991, 0.168], [-0.115, 0.17, 10.831]], "positions_angstrom": {"O1": [5.59, 1.34, 6.99], "O2": [10.02, 7.13, 3.83], "O3": [5.53, 1.42, 10.45], "O4": [0.97, 8.15, 5.74], "O5": [3.1, 6.61, 8.19], "O6": [7.96, 2.64, 5.92], "O7": [8.58, 5.85, 9.74], "O8": [3.0, 1.12, 8.79], "O9": [9.78, 3.94, 2.46], "O10": [4.75, 8.95, 3.37], "O11": [2.29, 5.01, 5.63], "O12": [2.45, 0.02, 1.31], "O13": [3.14, 5.42, 10.56], "O14": [0.18, 4.65, 10.52], "O15": [4.3, 9.68, 7.27], "O16": [6.32, 9.38, 0.71], "O17": [3.99, 10.98, 5.03], "O18": [1.65, 11.0, 6.86], "O19": [8.86, 8.48, 10.56], "O20": [10.04, 9.82, 4.89], "O21": [0.06, 1.63, 1.02], "O22": [8.53, 11.06, 10.57], "O23": [6.7, 10.26, 5.08], "O24": [7.37, 0.75, 2.51], "O25": [5.36, 3.75, 1.13], "O26": [0.18, 2.15, 6.53], "O27": [10.34, 6.23, 1.42], "O28": [4.1, 4.98, 3.24], "O29": [10.47, 1.85, 9.08], "O30": [9.43, 8.11, 7.89], "O31": [7.02, 9.9, 8.58], "O32": [8.67, 6.55, 5.96], "O33": [-0.08, 9.27, 1.86], "O34": [9.08, 0.14, 7.23], "O35": [9.76, 4.13, 7.56], "O36": [1.73, 3.93, 8.41], "O37": [1.72, 7.09, 3.13], "O38": [7.68, 6.02, 1.39], "O39": [1.74, 1.89, 4.02], "O40": [0.34, 10.25, 9.75], "O41": [8.08, 3.14, 0.38], "O42": [8.03, 9.15, 2.89], "O43": [6.97, 3.7, 3.3], "O44": [9.81, 1.39, 3.95], "O45": [5.64, 7.29, 9.68], "O46": [4.26, 2.4, 3.42], "O47": [1.15, 7.55, 10.08], "O48": [1.65, 4.16, 2.46], "O49": [5.39, 4.43, 5.74], "O50": [2.81, 2.67, 11.07], "O51": [6.69, 6.54, 3.9], "O52": [7.55, 2.42, 8.59], "O53": [7.12, 5.17, 7.52], "O54": [5.1, 3.88, 8.73], "O55": [4.78, 6.73, 1.62], "O56": [3.26, 2.58, 6.41], "O57": [4.83, 0.5, 1.97], "O58": [1.57, 10.34, 3.98], "O59": [0.53, 6.11, 7.54], "O60": [10.59, 4.4, 4.78], "O61": [3.67, 9.74, 10.33], "O62": [3.77, 7.46, 5.21], "O63": [6.07, 7.85, 6.53], "Sn64": [9.12, 9.78, 8.98], "Sn65": [6.37, 3.23, 7.13], "Sn66": [3.69, 0.75, 10.75], "Sn67": [3.3, 4.15, 1.37], "Sn68": [0.3, 5.53, 3.24], "Sn69": [3.69, 3.75, 4.83], "Sn70": [9.11, 6.01, 7.84], "Sn71": [0.68, 4.13, 6.64], "Sn72": [3.1, 0.59, 3.19], "Sn73": [9.31, 4.73, 0.6], "Sn74": [6.05, 5.35, 2.4], "Sn75": [2.3, 6.93, 6.41], "Sn76": [0.51, 0.6, 5.14], "Sn77": [6.04, 2.21, 2.37], "Sn78": [6.69, 6.14, 5.83], "Sn79": [0.55, 8.67, 3.74], "Sn80": [3.68, 0.59, 6.79], "Sn81": [4.95, 9.14, 5.39], "Sn82": [1.51, 5.75, 9.39], "Sn83": [6.21, 10.0, 2.59], "Sn84": [9.23, 2.17, 7.5], "Zn85": [6.58, 10.94, 10.15], "Zn86": [8.8, 9.61, 1.2], "Zn87": [7.02, 11.01, 6.89], "Zn88": [3.4, 3.05, 8.45], "Zn89": [4.63, 5.74, 9.18], "Zn90": [8.48, 10.83, 4.2], "Zn91": [3.67, 7.14, 3.21], "Zn92": [6.38, 3.17, 10.1], "Zn93": [0.3, 2.49, 2.72], "Zn94": [9.81, 8.19, 5.99], "Zn95": [5.59, 8.6, 8.3], "Zn96": [10.76, 7.73, 0.39], "Zn97": [8.34, 7.21, 2.96], "Zn98": [9.13, 1.87, 10.69], "Zn99": [0.98, 0.76, 8.34], "Zn100": [8.88, 3.23, 4.21], "Zn101": [0.57, 10.82, 0.89], "Zn102": [7.39, 7.23, 10.49], "Zn103": [1.99, 9.17, 9.72], "Zn104": [4.83, 8.13, 0.33], "Zn105": [0.9, 2.86, 10.41], "H106": [8.28, 4.96, 3.34]}}, "gap_in_hse06_ev": 2.44, "gap_in_r2scan_ev": 1.25, "levels": [{"charges": "+1/0", "above_valence_edge_in_hse06_ev": null, "below_conduction_edge_in_hse06_ev": null, "notes_on_hse06": ["Here there is no value, as a carrier is spread over the cell at charge 0."]}, {"charges": "0/−1", "above_valence_edge_in_hse06_ev": null, "below_conduction_edge_in_hse06_ev": null, "notes_on_hse06": ["Here there is no value, as a carrier is spread over the cell at charge 0 and −1."]}], "states_in_hse06": [{"charge": "+1", "unpaired_electrons": 0, "carriers": "on or beside the defect", "lowest_of_the_charges_tried_at_fermi_levels": "throughout the gap", "formation_energy_in_hse06_ev": -3.42, "formation_energy_in_r2scan_ev": -2.6, "correction_included_in_hse06_ev": 0.13, "bonds_of_the_added_H": "O at 0.98 Å", "other_minima": [{"uncorrected_energy_over_this_in_hse06_ev": 0.12, "unpaired_electrons": 0}], "unpaired_electrons_tried_in_either_method": [0], "starts": {"HSE06": 2, "r²SCAN": 21}, "largest_force_ev_per_angstrom": 0.013, "relaxed_positions_of_atoms_that_moved_over_0.15_angstrom": {"O3": [5.6, 1.49, 10.64], "O4": [1.21, 8.19, 5.73], "O7": [8.3, 5.7, 9.74], "O13": [3.04, 5.36, 10.66], "O14": [0.05, 4.65, 10.44], "O24": [7.56, 0.61, 2.3], "O25": [5.39, 3.81, 0.99], "O32": [8.93, 6.57, 5.93], "O35": [9.64, 4.23, 7.55], "O41": [7.99, 3.02, 0.44], "O43": [6.91, 3.49, 3.16], "O46": [3.94, 2.54, 3.0], "O49": [5.15, 4.28, 5.64], "O51": [6.73, 6.28, 3.99], "O52": [7.49, 2.56, 8.5], "O53": [6.94, 5.28, 7.23], "O55": [4.93, 6.76, 1.63], "O57": [4.96, 0.5, 2.12], "O60": [10.43, 4.58, 4.8], "O62": [4.07, 7.13, 5.37], "O63": [6.26, 7.99, 6.48], "Sn65": [6.28, 3.22, 6.99], "Sn67": [3.33, 3.99, 1.44], "Sn69": [3.42, 3.6, 4.65], "Sn70": [8.78, 6.01, 7.85], "Sn77": [6.36, 2.12, 1.83], "Sn78": [5.92, 6.18, 5.77], "Zn88": [3.35, 3.1, 8.32], "Zn89": [4.56, 5.72, 9.36], "Zn92": [6.39, 3.29, 9.95], "Zn94": [10.1, 8.21, 6.19], "Zn97": [8.3, 7.16, 3.18], "Zn100": [8.76, 3.17, 4.13], "Zn102": [7.33, 7.23, 10.63], "H106": [9.42, 5.88, 5.43]}}, {"charge": "0", "unpaired_electrons": 1, "carriers": "some spread over the cell", "bonds_of_the_added_H": "O at 0.98 Å", "atoms_with_most_spin": [{"atom": "Sn66", "spin": 0.03, "from_the_added_atom_angstrom": 8.9, "bonds": "O at 2.00, O at 2.04, O at 2.07, O at 2.08, O at 2.08 Å"}], "other_minima": [{"uncorrected_energy_over_this_in_hse06_ev": 0.15, "unpaired_electrons": 1}], "unpaired_electrons_tried_in_either_method": [1], "starts": {"HSE06": 3, "r²SCAN": 20}, "largest_force_ev_per_angstrom": 0.028, "relaxed_positions_of_atoms_that_moved_over_0.15_angstrom": {"O3": [5.6, 1.49, 10.64], "O4": [1.19, 8.19, 5.72], "O7": [8.3, 5.71, 9.75], "O13": [3.04, 5.37, 10.66], "O14": [0.05, 4.65, 10.44], "O24": [7.56, 0.6, 2.3], "O25": [5.39, 3.82, 0.99], "O32": [8.93, 6.57, 5.93], "O35": [9.64, 4.23, 7.55], "O41": [7.99, 3.02, 0.45], "O43": [6.91, 3.5, 3.17], "O46": [3.95, 2.54, 3.0], "O49": [5.15, 4.28, 5.64], "O51": [6.73, 6.29, 4.0], "O52": [7.49, 2.56, 8.51], "O53": [6.94, 5.27, 7.23], "O55": [4.93, 6.77, 1.64], "O57": [4.96, 0.49, 2.12], "O60": [10.42, 4.58, 4.8], "O62": [4.07, 7.14, 5.37], "O63": [6.27, 7.99, 6.48], "Sn65": [6.28, 3.22, 6.99], "Sn67": [3.33, 3.99, 1.43], "Sn69": [3.42, 3.6, 4.64], "Sn70": [8.78, 6.02, 7.85], "Sn77": [6.36, 2.12, 1.84], "Sn78": [5.92, 6.17, 5.77], "Zn88": [3.35, 3.09, 8.32], "Zn89": [4.56, 5.72, 9.36], "Zn92": [6.38, 3.29, 9.95], "Zn94": [10.09, 8.22, 6.18], "Zn97": [8.29, 7.16, 3.18], "Zn102": [7.33, 7.23, 10.64], "H106": [9.42, 5.88, 5.43]}}, {"charge": "−1", "unpaired_electrons": 0, "carriers": "some spread over the cell", "bonds_of_the_added_H": "O at 0.98 Å", "unpaired_electrons_tried_in_either_method": [0], "starts": {"HSE06": 1, "r²SCAN": 15}, "largest_force_ev_per_angstrom": 0.027, "relaxed_positions_of_atoms_that_moved_over_0.15_angstrom": {"O3": [5.6, 1.48, 10.64], "O4": [1.18, 8.2, 5.72], "O7": [8.31, 5.71, 9.75], "O24": [7.57, 0.58, 2.3], "O25": [5.4, 3.83, 0.98], "O32": [8.93, 6.58, 5.92], "O35": [9.64, 4.23, 7.55], "O41": [8.0, 3.01, 0.45], "O43": [6.92, 3.5, 3.17], "O46": [3.95, 2.53, 2.99], "O49": [5.14, 4.28, 5.64], "O51": [6.73, 6.29, 4.0], "O52": [7.49, 2.56, 8.51], "O53": [6.95, 5.27, 7.24], "O55": [4.94, 6.78, 1.64], "O57": [4.97, 0.48, 2.13], "O60": [10.41, 4.58, 4.81], "O62": [4.07, 7.15, 5.37], "O63": [6.27, 7.99, 6.49], "Sn65": [6.28, 3.21, 7.0], "Sn67": [3.34, 3.99, 1.43], "Sn69": [3.41, 3.6, 4.64], "Sn70": [8.79, 6.02, 7.85], "Sn77": [6.37, 2.11, 1.84], "Sn78": [5.92, 6.17, 5.78], "Zn88": [3.35, 3.09, 8.32], "Zn89": [4.56, 5.72, 9.36], "Zn92": [6.38, 3.29, 9.96], "Zn94": [10.08, 8.23, 6.18], "Zn97": [8.3, 7.15, 3.18], "Zn102": [7.33, 7.23, 10.64], "H106": [9.42, 5.89, 5.42]}}]}